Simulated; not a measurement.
{"formula": "La4P2Br3", "space_group": "P-3m1", "property": "relaxed structure and formation energy", "method": {"name": "r²SCAN+rVV10", "program": "dft", "known_error": "On layered crystals in our tests, it missed measured formation enthalpies by 0.08 eV per atom and volumes by 1.9% on average. Its competing phases and elements may have used any of our builds. Put on one zero, their energies agreed within 0.13 meV per atom in nine of ten, but about one magnetic run in fifty ended in another state."}, "notes": ["The hull is built from a list of measured and predicted phases of these elements, in the same method. Most of those were relaxed by a learned potential and then loosely by DFT, which in a few left the potential's cell as it was.", "The states at the Fermi level are averaged over about 0.1 eV.", "A label such as La1 counts that element's sites, in the structure's order.", "Our list of phases has no other structure of this formula, so none was compared."], "structure": {"cell": {"a": 4.243, "c": 17.325}, "sites": [["La", "2c", 0, 0, 0.3044], ["La", "2d", "1/3", "2/3", 0.1208], ["P", "2d", "1/3", "2/3", 0.7894], ["Br", "1a", 0, 0, 0], ["Br", "2d", "1/3", "2/3", 0.4128]], "relaxed_in": "r²SCAN+rVV10", "before_relaxation": {"source": "a calculated one from the Alexandria database", "space_group": "P-3m1", "cell": {"a": 4.258, "c": 18.153}, "sites": [["La", "2c", 0, 0, 0.2928], ["La", "2d", "1/3", "2/3", 0.1183], ["P", "2d", "1/3", "2/3", 0.7966], ["Br", "1a", 0, 0, 0], ["Br", "2d", "1/3", "2/3", 0.3967]]}}, "values": {"formation_energy_eV_per_atom": -1.969, "energy_above_hull_meV_per_atom": 10, "cohesive_energy_eV_per_atom": 5.13, "band_gap_eV": 0.0, "states_at_fermi_level_per_eV_per_atom": 0.41, "unenhanced_sommerfeld_coefficient_mJ_per_K2_per_mol_of_atoms": 0.96, "density_g_per_cm3": 5.27, "volume_Å3_per_atom": 30.02, "magnetic_order": "none", "dimensions_of_bonding": 2, "is_polar": false, "nearest_neighbours_Å": {"La–P": 2.9, "La–Br": 3.09}, "neighbours": {"La1": "3 P at 2.94 Å and 3 Br at 3.09 Å [LaP₃Br₃ octahedron]", "La2": "3 P at 2.90 Å and 3 Br at 3.22 Å [LaP₃Br₃ octahedron, angles 82 to 94°]", "P": "6 La (3 at 2.90 and 3 at 2.94 Å)", "Br1": "6 La at 3.22 Å", "Br2": "3 La at 3.09 Å"}, "lowest_mixture_of_other_formulas": [{"formula": "La6P3Br5", "space_group": "C2/m", "share_of_atoms": 0.778, "formation_energy_eV_per_atom": -2.017, "structure_is_by_analogy": true}, {"formula": "La2PBr", "space_group": "R-3m", "share_of_atoms": 0.222, "formation_energy_eV_per_atom": -1.842, "structure_is_from": "Alexandria"}], "energy_above_that_mixture_meV_per_atom": 10}, "notes_on_the_results": {"notes": ["DFT reaches this structure both by itself and after a learned potential has taken the relaxation's first steps. No distortion of lower symmetry was looked for, except any that an order of spins or orbitals brings, so the crystal may be unstable against one.", "Through its 3 P and 3 Br, La1 shares edges with 9 La, and corners with 3 La (La–P–La 179°). Through its 3 P and 3 Br, La2 shares edges with 12 La, and corners with 6 La (La–P/Br–La 179 to 180°).", "The strongest bonds, judged by their lengths, form layers, and the shortest contact between those is Br–Br at 3.89 Å.", "The formation energy is relative to double hcp La, black P (measured enthalpies usually start from red P or else from white P, which lies higher) and solid Br₂.", "No lower state came from starting with parallel or opposed spins."]}, "run_times": {"relaxation_and_ground_state": ["The learned potential PET-MAD, first guess at the structure, which DFT may not use (9 atoms): 14 s on 4 vCPUs (AMD EPYC).", "r²SCAN+rVV10 single point, 9 runs (9 atoms): from 11 s (144 k-points, light settings) to 33 s (144 k-points, spin-polarised, light settings) on 4 vCPUs (Intel Xeon), summing to 3.0 min.", "r²SCAN+rVV10 single point, 3 runs (18 atoms, spin-polarised, light settings): from 16 s (72 k-points) to 17 s (81 k-points) on 16 vCPUs (Intel Xeon), summing to 50 s.", "r²SCAN+rVV10 relaxation, 3 runs (9 atoms): from 10 s (98 k-points, 6 steps) to 22 s (225 k-points, 6 steps) on 16 vCPUs (Intel Xeon), summing to 51 s.", "r²SCAN+rVV10 single point with band energies (9 atoms, 225 k-points, bands at 115 k-points): 22 s on 16 vCPUs (Intel Xeon).", "Together these used 46 vCPU-minutes."]}}